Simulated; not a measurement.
{"formula": "Na5TcO4F2", "space_group": "Amm2", "property": "magnetic ordering temperature, exchange couplings and magnons", "method": {"name": "r²SCAN fit to collinear orders' energies, with a classical Monte Carlo", "program": "The DFT code and UppASD 6.0.2", "known_error": "On insulators in our tests, it came within a quarter of the measured ordering temperature for 8 of 17, and was mostly too high."}, "notes": ["These values belong to the calculated collinear order, which may well not be the real one, and another order would have others.", "The couplings are from the energies of collinear orders, with the relaxed crystal held. 10 runs were made, in cells of up to 24 atoms. The k-meshes have 30 to 36 points.", "They are fitted to E = −Σ J e·e over pairs of unit vectors, so a positive J favours parallel spins. There are 5 couplings, out to 8.6 Å, which take in those of longer bonds. They have as many terms as there are energies, so nothing tests the fit.", "The model leaves out anisotropy, which can hold a collinear order against a small gain.", "The Curie–Weiss temperature is much rougher than an ordering temperature, and can have the wrong sign where couplings compete.", "A coupling's neighbours are the number of such pairs that an atom of its first site has, on average.", "With the same couplings, quantum spins S would have mean-field and Curie–Weiss temperatures (S + 1)/S times as large as these classical ones.", "The remaining notes are on the crystal's structure and ground state.", "r²SCAN can choose the wrong magnetic order, or give one to a crystal that really has none."], "caution": "Some of these results are doubtful; see the notes after them.", "structure": {"cell": {"a": 6.623, "b": 9.226, "c": 5.535}, "sites": [["Na", "2a", 0, 0, 0], ["Na", "8f", 0.2499, 0.1884, 0.4956], ["Tc", "2b", 0.5, 0, 0.0128], ["O", "4c", 0.2819, 0, 0.2173], ["O", "4e", 0.5, 0.16, 0.8168], ["F", "4d", 0, 0.1931, 0.7693]], "relaxed_in": "r²SCAN", "starting_structure": "a calculated one from the Alexandria database"}, "values": {"neel_temperature_K": null, "mean_field_temperature_K": null, "curie_weiss_temperature_K": -17, "model_keeps_the_order": false, "magnon_bandwidth_meV": null, "mean_spins_with_what_they_induce_μB": {"Tc": 2.0}, "chief_couplings": [{"pair": "Tc–Tc", "distance_Å": 5.38, "neighbours": 4, "spins": "half opposed", "J_meV": -0.6}, {"pair": "Tc–Tc", "distance_Å": 5.53, "neighbours": 2, "spins": "opposed", "J_meV": -1.0}, {"pair": "Tc–Tc", "distance_Å": 6.62, "neighbours": 2, "spins": "opposed", "J_meV": -0.06}, {"pair": "Tc–Tc", "distance_Å": 8.53, "neighbours": 8, "spins": "half opposed", "J_meV": 0.0}, {"pair": "Tc–Tc", "distance_Å": 8.63, "neighbours": 4, "spins": "parallel", "J_meV": 0.0}]}, "ground_state": {"method": "r²SCAN", "program": "dft", "energy_above_hull_meV_per_atom": 63, "magnetic_order": "antiferromagnetic"}, "notes_on_the_results": {"notes": ["All of one atom's couplings add up to: Tc +2.13 meV. In such a sum each counts as positive where it favours this order. In the model, parallel spins lie 3.3 meV per spin above this order, with the structure held.", "Cooled in UppASD, the model ends in a spiral or canted state, 0.18 meV per spin below this order. That gain is 14.3% of the cooled state's energy. In that state the Tc–Tc pairs at 5.38 Å that are parallel in this order have a mean cosine of −0.31, and the Tc–Tc pairs at 5.38 Å that are opposed in this order have a mean cosine of −0.31.", "In a classical Monte Carlo (UppASD) the cooled state orders at 3.8 K, against 9.5 K in mean field. Since that state isn't the collinear order that was calculated, neither of its temperatures is given as a value.", "The remaining notes are on the crystal's structure and ground state.", "Without a U, the gap in r²SCAN of a compound with moments on an open d shell can be several times too narrow."]}, "run_times": {"this_property": ["r²SCAN single point, 2 runs (24 atoms, 36 k-points, spin-polarised): 11 to 18 s each on 16 vCPUs (Intel Xeon).", "r²SCAN single point, 8 runs (24 atoms, spin-polarised): from 27 s (32 k-points) to 68 s (30 k-points) on 4 vCPUs (Intel Xeon), summing to 5.7 min.", "UppASD, classical Heisenberg Monte Carlo temperature scan with the model's ground state (2 spins and 20 couplings per cell, supercells of some thousands of spins): 49 s on 16 vCPUs (AMD EPYC).", "Together these used 43 vCPU-minutes."]}}